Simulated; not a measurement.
{"formula": "Ag2TeSe3", "space_group": "Cc", "property": "Seebeck coefficient against doping and temperature", "of": {"carriers": "electrons"}, "method": {"name": "Boltzmann equation at a constant relaxation time, on r²SCAN's bands with spin–orbit coupling and without rVV10", "program": "The DFT code and BoltzTraP2 26.3.1", "known_error": "In our tests on six undoped semimetals at 300 K, it had the wrong sign in four, and missed the measured coefficients by 9 to 177 μV/K. In later tests with the DFT code on ScAs and WSi₂, whose bands overlap by over 1 eV, it had the right signs, and missed their small coefficients by up to 7 μV/K. Our only test on a doped crystal whose bands overlap by over 0.1 eV in r²SCAN was Cu₃SbSe₄, which is really a semiconductor, and there it missed measured coefficients by up to 340 μV/K."}, "notes": ["BoltzTraP2 interpolated the bands from 755 k-points that symmetry leaves distinct, and misses further points near the edges by about 6 meV.", "Each mass is that of one parabolic band with as many electrons and the same conductivity or Seebeck coefficient. Those are of the electrons alone, and count the undoped crystal's own among them.", "The values without an axis are for grains of all orientations side by side. In so low a symmetry the axes are the conductivity's principal ones, which are found anew at each doping and temperature.", "While one sign of carrier conducts, the coefficient depends on how the relaxation time changes with energy, and not on its length. The second set of values has scattering in proportion to the density of states, which in doped crystals missed measurements by more, nearly always falling short, and sometimes had the wrong sign. Among undoped semimetals it had the measured sign in CoSi, NbP, NbAs, TaAs and ScAs, but on r²SCAN's bands not in Fe₂VAl.", "Doping only moves the Fermi level in the static crystal's bands, which is crude at 10²¹ per cm³. Phonon drag and polarons are left out, and whether the crystal can be so doped or so heated isn't calculated.", "The remaining notes are on the crystal's structure and ground state.", "r²SCAN+rVV10 puts Cu's and Ag's filled d levels too high, so such a compound's gap is typically 0.6 to 1.1 eV too narrow, and can close."], "caution": "Some of these results are doubtful; see the notes after them.", "structure": {"cell": {"a": 6.919, "b": 12.022, "c": 7.983, "beta": 124.62}, "sites": [["Ag", "4a", 0, 0.003, 0], ["Ag", "4a", -0.0092, 0.3349, 0.5084], ["Te", "4a", 0.0079, 0.33, 0.014], ["Se", "4a", 0.4813, 0.3443, 0.2291], ["Se", "4a", 0.4883, -0.0056, 0.2264], ["Se", "4a", 0.4897, 0.3229, 0.7483]], "relaxed_in": "r²SCAN+rVV10", "starting_structure": "a calculated one from the Alexandria database"}, "values": {"seebeck_coefficient_microvolt_per_K": null}, "ground_state": {"method": "r²SCAN+rVV10", "program": "dft", "energy_above_hull_meV_per_atom": 4, "magnetic_order": "none"}, "notes_on_the_results": {"notes": ["The interpolation puts a band edge 50 meV beyond every calculated level, which is more than our check allows. So the figures are only a guide, and aren't counted as this crystal's values.", "The undoped crystal's own electrons and holes change the coefficient by 10 μV/K or more up to 10²⁰ per cm³ at 300 K, up to 10²⁰ at 600 K and up to 10²¹ at 900 K, and the second set's often at heavier doping and lower temperature too. Those values hang on the overlap, and on giving electrons and holes the same relaxation time. r²SCAN can close a real gap.", "The bands have an overlap of 0.19 eV, against an overlap of 0.13 eV without spin–orbit coupling. A narrow gap or an overlap can change much with the method, and these results with it.", "Within 0.3 eV of their bottom, the conduction bands have minima at a point near k = (0.31, 0, −0.67) (2 valleys, in one spin–orbit branch), at a point near k = (0.28, 0, −0.65) (2 valleys, in one spin–orbit branch, 0.04 eV higher), at a point near k = (0.61, 0, −0.3) (2 valleys, in one spin–orbit branch, 0.04 eV higher), at a point near k = (0.18, 0.79, 0.03) (4 valleys, in one spin–orbit branch, 0.05 eV higher) and further off at other points. Here k is in the reciprocal axes of the conventional cell. Valleys with a barrier of under 15 meV between them count as one. Where the coupling parts the spins, a valley that is named for a point may lie beside it.", "If the real crystal has a gap, even HSE06 may leave it too narrow or closed, since the structure was relaxed without one, which can move the bonds that set it.", "The undoped values hang on the overlap, and the coefficient above all on the assumption that electrons and holes have the same relaxation time.", "The highest power factor is sought among the dopings of 10¹⁷ to 10²¹ per cm³ that give the coefficient the carriers' own sign, and leave the Fermi level within 0.5 eV of the overlap. At 900 K it is still rising at one of those limits. At 300 K its coefficient is under 100 μV/K in size, so the carriers' own conduction of heat would leave a poor thermoelectric.", "The remaining notes are on the crystal's structure and ground state.", "The crystal's relaxation moved far from the starting structure."]}, "run_times": {"this_property": ["r²SCAN single point (12 atoms, 36 k-points): 26 s on 4 vCPUs (Intel Xeon).", "r²SCAN single point (12 atoms, 7×7×7 k-mesh): 39 s on 16 vCPUs (Intel Xeon).", "r²SCAN single point with band energies, 3 runs (12 atoms, 192 k-points): from 13 s (bands at 30 k-points) to 68 s (bands at 272 k-points) on 16 vCPUs, summing to 2.0 min.", "r²SCAN+SOC single point with band energies, 6 runs (12 atoms, 6×6×6 k-mesh): from 72 s (bands at 147 k-points) to 4.7 min (bands at 131 k-points) on 16 vCPUs, summing to 17 min.", "BoltzTraP2, band interpolation and Boltzmann transport (12 atoms, 18 bands, 755 irreducible k-points): 37 s on 4 vCPUs (AMD EPYC).", "BoltzTraP2, band interpolation and search for valleys (12 atoms, 18 bands, 755 irreducible k-points): 31 s on 4 vCPUs (AMD EPYC).", "Together these used 5.5 vCPU-hours."]}}